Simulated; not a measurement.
{"formula": "Sr2MnGaO5", "space_group": "Ima2", "property": "refractive index and optical absorption", "method": {"name": "r²SCAN+U by independent particles, moved to HSE06's gap, without excitons, local fields, phonons or spin–orbit coupling", "program": "dft", "known_error": "We have no test on magnets, and in our tests on 54 other crystals with direct gaps over 1.2 eV, it missed the refractive index measured below the gap by 3% on average."}, "notes": ["In a magnet one shift for all transitions is crude, and those within an ion's own shell, which colour many such crystals, are missing.", "The onsets share the error of HSE06's gap. In our tests on 44 magnetic insulators of 3d metals, HSE06 missed the measured gap, mostly an edge of absorption, by 0.7 eV on average, and was usually too wide.", "The remaining notes are on the crystal's structure and ground state.", "In our tests on oxides, the gap in r²SCAN with a U missed measured ones by 0.5 eV on average, and was about as often too wide as too narrow.", "r²SCAN+U can choose the wrong magnetic order, or give one to a crystal that really has none."], "caution": "The crystal's structure or ground state is in some doubt; see the notes after the results.", "values": {"refractive_index_at_long_wavelengths": 1.94, "electronic_permittivity": 3.77, "refractive_index_at_589_nm": 2.0, "refractive_index_at_589_nm_by_polarisation": {"along a": 1.92, "along b": 2.05, "along c": 2.02}, "birefringence_at_long_wavelengths": 0.094, "birefringence_at_589_nm": 0.127, "abbe_number": 21, "onset_of_direct_absorption_at_1_per_μm_eV": 3.19, "onset_above_band_gap_eV": 0.31, "onset_of_direct_absorption_at_10_per_μm_eV": 3.84, "direct_absorption_at_589_nm_per_μm": 0, "efficiency_of_an_ideal_solar_cell_0.5_μm_thick_by_direct_absorption_percent": 2.6}, "structure": {"cell": {"a": 16.33, "b": 5.498, "c": 5.355}, "sites": [["Sr", "8c", 0.1122, 0.0134, 0], ["Mn", "4a", 0, 0, 0.5027], ["Ga", "4b", 0.25, 0.5695, 0.9601], ["O", "4b", 0.25, 0.6223, 0.6119], ["O", "8c", 0.0049, 0.7484, 0.7517], ["O", "8c", 0.1457, 0.0423, 0.5196]], "relaxed_in": "r²SCAN+U (U = 1.7 eV on Mn)", "starting_structure": "a measured one from the Crystallography Open Database"}, "ground_state": {"method": "r²SCAN+U", "program": "dft", "energy_above_hull_meV_per_atom": 0, "magnetic_order": "antiferromagnetic"}, "notes_on_the_results": {"notes": ["Every transition is moved up by 1.38 eV, which makes the least direct gap 3.01 eV, as in HSE06. The band gap in HSE06 is 2.88 eV, and without phonons nothing is absorbed between the two.", "The transition across r²SCAN+U's least direct gap, at Γ, is forbidden or nearly so: its Kane energy 2|p|²/m is under 0.01 eV. The first transition at that point whose mean Kane energy is 1 eV or more lies 2.46 eV higher.", "Some polarisation reaches 1 per μm at 3.15 eV, and at 5.25 eV all of them do, a spread of 2.10 eV. By axis, it is first reached at 5.25 eV along a, 3.15 eV along b and 3.18 eV along c.", "Up to 10 eV, the mean ε₂, smoothed, has peaks of 1.2 at 4.0 eV and 4.4 at 6.5 eV.", "Sunlight (AM1.5G) offers 2.6 mA/cm² above the band gap of 2.88 eV, of which a film 500 nm thick on a mirror, with no reflection at its front, absorbs 1.1. With only the radiative loss of a perfect absorber with that gap, a film's efficiency would be 2.6%.", "The remaining notes are on the crystal's structure and ground state.", "Against the structure on which the magnetic orders were first compared, the lowest one's relaxation strains the crystal by up to 2.2% and shifts atoms by up to 0.06 Å."]}, "run_times": {"this_property": ["HSE06 single point with band energies (18 atoms, 32 k-points, bands at 3 k-points, spin-polarised): 3.6 min on 16 vCPUs (AMD EPYC).", "r²SCAN+U single point with independent-particle optics, 2 runs (18 atoms, 147 k-points, spin-polarised): 44 s (1 k-point for the optics, 56 empty bands) and 20 min (83 empty bands) on 16 vCPUs.", "Together these used 6.6 vCPU-hours."]}}